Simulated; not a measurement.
{"series": "Core levels after adsorption of N on bare Cu", "what_changes": "the face", "about": "These values are gathered from the members' own records, and the series may have further members that aren't given here. A pair of members is compared in the methods that have both. The methods disagree on it if two put it in opposite orders, each by more than any stated margin, and it's otherwise too close to tell if one is within that margin. Signs are counted likewise. A percentage is null where the mean size is within the margin. Agreement between methods doesn't show that they're right.", "quantities": [{"quantity": "N 1s binding energy from the Fermi level, in eV", "methods_and_checks": ["Plane-wave PAW DFT in VASP 6.6.1, as the difference of total energies with and without a core hole, corrected on a surface for the hole's periodic images. Each functional takes the same structure, which r²SCAN+rVV10 in our DFT code relaxed, mostly from a learned potential's proposal. Each element's binding energies are tied to one measured line, so the functionals' agreement on their size shows little, and it's their changes between members that test them. The runs have a frozen core, and on our test molecules r²SCAN's 2p shifts of Al, Si, P and S were on average 6 to 7% larger than all-electron PySCF's, by up to 0.6 eV, and some metals' were off by as large a share or more. A small shift whose initial- and final-state parts nearly cancel can be off by a larger one. A member with unlike atoms of an element gives the sort that its note names. Unless the quantity names an element, that atom can be of another element from one member to the next, as the one that binds comes first. Outside metals each face has its own zero, its vacuum level, so a change of binding energy between faces includes that of their potentials, and spectra wouldn't show it as it stands. Members can differ in their site and coverage, and their own records have the known errors."], "members": [{"member": "bare Cu(111)", "note": "1s of N, bonded to 3 Cu of the surface", "r²SCAN": 395.61, "RPBE": 395.77, "PBEsol": 396.01}, {"member": "bare Cu(100)", "note": "1s of N, bonded to 5 Cu of the surface", "r²SCAN": 396.31, "RPBE": 396.47, "PBEsol": 396.72}], "agreement": {"margin": 0.1, "all methods": {"on_each_member's_sign": {"agree": 2, "disagree": 0}, "on_each_pair's_order": {"agree": 1, "disagree": 0}}, "RPBE against r²SCAN": {"on_each_member's_sign": {"agree": 2, "disagree": 0}, "on_each_pair's_order": {"agree": 1, "disagree": 0}, "mean_difference": 0.16, "mean_absolute_difference_as_percent_of_the_mean_size": 0.0, "mean_absolute_difference_in_changes_between_members_as_percent_of_their_mean_size": 0.0}, "PBEsol against r²SCAN": {"on_each_member's_sign": {"agree": 2, "disagree": 0}, "on_each_pair's_order": {"agree": 1, "disagree": 0}, "mean_difference": 0.405, "mean_absolute_difference_as_percent_of_the_mean_size": 0.1, "mean_absolute_difference_in_changes_between_members_as_percent_of_their_mean_size": 1.4}}}, {"quantity": "shift from the substrate's own line, of a surface atom that the species has changed, in eV", "methods_and_checks": ["Plane-wave PAW DFT in VASP 6.6.1, as the difference of total energies with and without a core hole, corrected on a surface for the hole's periodic images. Each functional takes the same structure, which r²SCAN+rVV10 in our DFT code relaxed, mostly from a learned potential's proposal. Each element's binding energies are tied to one measured line, so the functionals' agreement on their size shows little, and it's their changes between members that test them. The runs have a frozen core, and on our test molecules r²SCAN's 2p shifts of Al, Si, P and S were on average 6 to 7% larger than all-electron PySCF's, by up to 0.6 eV, and some metals' were off by as large a share or more. A small shift whose initial- and final-state parts nearly cancel can be off by a larger one. A member with unlike atoms of an element gives the sort that its note names. Unless the quantity names an element, that atom can be of another element from one member to the next, as the one that binds comes first. Outside metals each face has its own zero, its vacuum level, so a change of binding energy between faces includes that of their potentials, and spectra wouldn't show it as it stands. Members can differ in their site and coverage, and their own records have the known errors."], "members": [{"member": "bare Cu(111)", "note": "2p3/2 of surface Cu bonded to 9 Cu, and to N of the species", "r²SCAN": -0.04, "RPBE": -0.02, "PBEsol": -0.01}, {"member": "bare Cu(100)", "note": "2p3/2 of surface Cu bonded to 8 Cu, and to N of the species", "r²SCAN": -0.24, "RPBE": -0.22, "PBEsol": -0.21}], "agreement": {"margin": 0.1, "all methods": {"on_each_member's_sign": {"agree": 1, "disagree": 0, "too_close_to_tell": 1}, "on_each_pair's_order": {"agree": 1, "disagree": 0}}, "RPBE against r²SCAN": {"on_each_member's_sign": {"agree": 1, "disagree": 0, "too_close_to_tell": 1}, "on_each_pair's_order": {"agree": 1, "disagree": 0}, "mean_difference": 0.02, "mean_absolute_difference_as_percent_of_the_mean_size": 14.3, "mean_absolute_difference_in_changes_between_members_as_percent_of_their_mean_size": 0.0}, "PBEsol against r²SCAN": {"on_each_member's_sign": {"agree": 1, "disagree": 0, "too_close_to_tell": 1}, "on_each_pair's_order": {"agree": 1, "disagree": 0}, "mean_difference": 0.03, "mean_absolute_difference_as_percent_of_the_mean_size": 21.4, "mean_absolute_difference_in_changes_between_members_as_percent_of_their_mean_size": 0.0}}}]}